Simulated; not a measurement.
{"formula": "Ti3Ni2Au", "space_group": "P-3m1", "property": "Mössbauer parameters", "of": {"nucleus": "197Au"}, "method": {"name": "r²SCAN", "program": "dft", "known_error": "Those of linear gold(I) were 11 to 38% too small, and those of square-planar gold(III) up to 1.9 mm/s off, most of all where the measured one is near zero. These runs use the DFT code's usual PAW data, as the ground state did."}, "notes": ["The hyperfine field rests on the calculated magnetic order, leaves out its orbital and dipolar parts, which can be as large, and isn't given as a value. It has hardly been tested at this nucleus, and may be several times off.", "Spin–orbit coupling is left out, which can move the gradients at and beside Au. In our tests it moved some heavy elements' by next to nothing, and Bi's in Bi₂Se₃ by over half.", "The gradients are those of the magnetic state, whose order, uneven filling of the orbitals or slight distortion can give a site a gradient or an asymmetry that the structure's symmetry forbids.", "The line was fitted to shifts from −1.47 to +2.45 mm/s, so one outside that range may be further off.", "The remaining notes are on the crystal's structure and ground state.", "r²SCAN can give a metal moments that are too large, or that the real one lacks, and can choose the wrong order."], "values": {"sites": {"Au": {"isomer_shift_mm_per_s": null, "quadrupole_splitting_mm_per_s": -0.34, "Vzz_1e21_V_per_m2": -3.23, "asymmetry": 0, "Vzz_axis": "along c (towards a neighbouring Ti)", "contact_hyperfine_field_T": null}}}, "structure": {"cell": {"a": 4.281, "c": 5.414}, "sites": [["Ti", "1a", 0, 0, 0], ["Ti", "2d", "1/3", "2/3", 0.2365], ["Ni", "2d", "1/3", "2/3", 0.7399], ["Au", "1b", 0, 0, 0.5]], "relaxed_in": "r²SCAN", "starting_structure": "a calculated one from the Alexandria database"}, "ground_state": {"method": "r²SCAN", "program": "dft", "energy_above_hull_meV_per_atom": 48, "magnetic_order": "antiferromagnetic"}, "notes_on_the_results": {"notes": ["The parameters are for atoms at rest. Velocities are for the γ ray of 77.3 keV. The splitting has the sign of eQVzz, for the ground level's tabulated quadrupole moment Q of +547 mb (Stone, IAEA, INDC(NDS)-0833, 2021).", "At Au the isomer shift comes out as +4.90 mm/s.", "At Au, a coarser mesh of k-points changes the quadrupole splitting by 0.04 mm/s.", "At Au the calculation gives a contact hyperfine field of zero.", "By Löwdin's projections in the DFT code, Au's d orbitals hold 9.51 electrons, and dxy + dx²−y² − (dxz + dyz)/2 − dz² is +0.03, with z along the axis of Vzz. These counts move charge from anions to cations, so they compare only between sites with like neighbours, and to about 0.03 electron. A positive imbalance makes Vzz more positive, but uneven p orbitals, which aren't counted, often outweigh it.", "The isomer shift is against a source in Pt, from the density at the nucleus by a straight line that is fitted to the measured shifts of 12 sites. It misses those by nearly a fifth of their range, so the shift isn't given as a value."]}, "run_times": {"this_property": ["r²SCAN single point with electric field gradients (12 atoms, 1,125 k-points, spin-polarised): 34 s on 16 vCPUs (AMD EPYC).", "r²SCAN single point with electric field gradients on a coarser k-mesh as a check (12 atoms, 576 k-points, spin-polarised): 2.5 min on 4 vCPUs (Intel Xeon).", "r²SCAN single point (12 atoms, 576 k-points, spin-polarised): 20 s on 16 vCPUs (AMD EPYC).", "Together these used 25 vCPU-minutes."]}}